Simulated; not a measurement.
{"formula": "CsCuUS4", "space_group": "P2_1/m", "property": "plasma frequency and Fermi velocity", "method": {"name": "r²SCAN+rVV10", "program": "The DFT code and BoltzTraP2 26.3.1", "known_error": "In our tests on 28 metals, its plasma frequencies missed the measured ones by 13% in the median and were mostly too high, most of all in the magnets Fe and FeSn, at 1.7 and 2.6 times the measured."}, "notes": ["BoltzTraP2 interpolated the bands from 10370 irreducible k-points. The sums over the Fermi surface are at 300 K, without spin–orbit coupling. The plasma frequency is Drude's, unscreened. All electrons are taken to have one mean free path λ, which isn't calculated. Correlations that make electrons heavier are left out.", "In reality an actinide's 5f bands are much changed by spin–orbit coupling and by correlation, which are left out, so these figures are only a rough guide wherever those bands reach the Fermi level.", "These are the figures of the magnetic order that is given, and can change much with that order.", "The remaining notes are on the crystal's structure and ground state.", "A partly filled 5f shell has several states in r²SCAN, and a calculation can end in one that is up to 0.1 eV per atom above the lowest, with another gap and another ranking of the magnetic orders.", "The ground state's moments on uranium are the spins alone, without the orbital moments that spin–orbit coupling brings. The real moments on uranium, and their order, may be quite different, or they may vanish.", "r²SCAN puts the filled 5f levels of uranium too high and the empty ones too low, which can close a gap, and then makes its magnetic order unreliable.", "r²SCAN+rVV10 can give a metal moments that are too large, or that the real one lacks, and can choose the wrong order."], "caution": "Some of these results are doubtful; see the notes after them.", "structure": {"cell": {"a": 6.64, "b": 5.563, "c": 9.906, "beta": 113.55}, "sites": [["Cs", "2e", 0.1831, 0.25, 0.4568], ["Cu", "2e", 0.0921, 0.25, 0.8353], ["U", "2e", 0.7131, 0.25, 0.9439], ["S", "2e", 0.1505, 0.25, 0.0764], ["S", "2e", 0.7322, 0.25, 0.6926], ["S", "4f", 0.3265, 0.5187, 0.8111]], "relaxed_in": "r²SCAN+rVV10", "starting_structure": "a calculated one from the Alexandria database"}, "values": {"plasma_frequency_eV": 2.21, "rms_fermi_velocity_1e5_m_per_s": 3.73, "resistivity_times_mean_free_path_1e-16_ohm_m2": 62.5, "lowest_plasma_frequency_eV": 0.05, "highest_plasma_frequency_eV": 3.8, "resistivity_times_mean_free_path_along_best_axis_1e-16_ohm_m2": 22.6, "resistivity_times_mean_free_path_along_worst_axis_1e-16_ohm_m2": null, "spin_polarisation_of_current_percent": -43}, "ground_state": {"method": "r²SCAN+rVV10", "program": "dft", "energy_above_hull_meV_per_atom": 61, "magnetic_order": "ferromagnetic", "kind_of_order_is_decided_in_this_method": false}, "notes_on_the_results": {"notes": ["The plasma frequency is 3.80 eV along b, 0.47 along a and 0.05 normal to the ab plane, with a root mean square of 2.21.", "The resistivity times λ is 22.6 × 10⁻¹⁶ Ω m² along b, 273 along a and 16000 normal to the ab plane, with a harmonic mean of 62.5. A product of over 999 isn't given as a value, since it is only rough, and the k-mesh's noise can make it far too low.", "The mean plasma frequency is 1.18 eV for the majority spin and 1.87 eV for the minority spin, which add in squares. In these sums the two spins have 0.27 and 0.05 states per eV and atom, with root-mean-square velocities of 2.16 and 8.24 × 10⁵ m/s. With one relaxation time, the current's spin polarisation is 43%, in favour of the minority spin.", "A plasma frequency under 0.2 eV may be mostly the k-mesh's noise.", "Its free electrons move almost only along one direction. Such a metal often opens a gap by a Peierls distortion, which needs a larger cell or less symmetry than the relaxation allows.", "The remaining notes are on the crystal's structure and ground state.", "The crystal's relaxation moved far from the starting structure.", "The magnetic order is undecided, since the lowest states are too close to rank with confidence."]}, "run_times": {"this_property": ["r²SCAN+rVV10 single point with band energies, 36 runs (14 atoms, 288 k-points, spin-polarised): from 38 s (bands at 320 k-points) to 3.3 min (bands at 576 k-points) on 16 vCPUs, summing to 60 min.", "BoltzTraP2, band interpolation and Boltzmann transport, 4 runs (14 atoms, 8 bands): from 3 s (74 irreducible k-points) to 9 s (1,278 irreducible k-points) on 4 vCPUs (AMD EPYC), summing to 21 s.", "BoltzTraP2, band interpolation and Boltzmann transport, 2 runs (14 atoms, 8 bands): 31 s (3,612 irreducible k-points) and 4.7 min (10,370 irreducible k-points) on 32 vCPUs.", "Together these used 19 vCPU-hours."]}}